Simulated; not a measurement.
{"formula": "Y6IrSe5", "space_group": "C2/m", "property": "electric field gradients and quadrupole couplings", "method": {"name": "r²SCAN", "program": "dft", "known_error": "These runs use's own PAW data, which differ from the ground state's."}, "notes": ["The gradients are for atoms at rest. Vzz is the tensor's principal value of largest size. A coupling is the size of eQVzz/h, for the isotope's tabulated quadrupole moment Q (Stone, IAEA, INDC(NDS)-0833, 2021). A site's number counts its element's sites in the structure's order.", "Spin–orbit coupling is left out, which can move the gradients at and beside Ir. In our tests it moved some heavy elements' by next to nothing, and Bi's in Bi₂Se₃ by over half."], "caution": "Some of these results are doubtful; see the notes after them.", "values": {"sites": {"Y1": {"Vzz_1e21_V_per_m2": -5.45, "asymmetry": 0.11}, "Y2": {"Vzz_1e21_V_per_m2": -5.03, "asymmetry": 0.03}, "Ir": {"Vzz_1e21_V_per_m2": 16.9, "asymmetry": 0.52, "Vzz_axis": "at 45° to its shortest bond (to Y)", "isotope": "191Ir", "quadrupole_coupling_size_MHz": 334, "highest_NQR_line_MHz": 174}, "Se1": {"Vzz_1e21_V_per_m2": 4.96, "asymmetry": 0.02}, "Se2": {"Vzz_1e21_V_per_m2": 0.74, "asymmetry": 0.33}, "Se3": {"Vzz_1e21_V_per_m2": -2.78, "asymmetry": 0.04}}}, "structure": {"cell": {"a": 7.15, "b": 12.378, "c": 7.123, "beta": 109.76}, "sites": [["Y", "4i", 0.2321, 0, 0.7621], ["Y", "8j", 0.2316, 0.1555, 0.233], ["Ir", "2a", 0, 0, 0], ["Se", "2d", 0, 0.5, 0.5], ["Se", "4g", 0, 0.3346, 0], ["Se", "4h", 0, 0.1763, 0.5]], "relaxed_in": "r²SCAN", "starting_structure": "a calculated one from the Alexandria database"}, "ground_state": {"method": "r²SCAN", "program": "dft", "energy_above_hull_meV_per_atom": 0, "magnetic_order": "none"}, "notes_on_the_results": {"notes": ["By Löwdin's projections in the DFT code, Ir's d orbitals hold 8.01 electrons, and dxy + dx²−y² − (dxz + dyz)/2 − dz² is −0.02, with z along the axis of Vzz. These counts move charge from anions to cations, so they compare only between sites with like neighbours, and to about 0.03 electron. A positive imbalance makes Vzz more positive, but uneven p orbitals, which aren't counted, often outweigh it.", "The gradient at Ir is less sure than the known error says.", "At Y1, Y2, Se1, Se2 and Se3, a coarser mesh of k-points may change the gradient by up to a quarter, or by 0.04 × 10²¹ V/m² where it is small."]}, "run_times": {"this_property": ["r²SCAN single point with electric field gradients (12 atoms, 9×9×9 k-mesh): 53 s on 16 vCPUs (Intel Xeon).", "r²SCAN single point with electric field gradients on a coarser k-mesh as a check (12 atoms, 288 k-points): 87 s on 4 vCPUs (Intel Xeon).", "r²SCAN single point (12 atoms, 288 k-points): 20 s on 16 vCPUs (AMD EPYC).", "Together these used 25 vCPU-minutes."]}}